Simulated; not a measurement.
{"material": "amorphous SiO₂/largely crystalline HfO₂ with an oxide layer of 75% Ba and 25% Eu", "family": "dipole layers between amorphous silica and largely crystalline hafnia", "design": {"dopant": "Eu", "codopant": "Ba", "share": 75}, "added_cations_1e14_per_cm2": {"Ba": 5.44, "Eu": 1.81}, "method": "Learned potentials made this structure. NEP89 quenched the two films, and PET-MAD relaxed them, and then, with every mass set to 25 u, melted the middle of the stack at 5000 K, held it at 3200 K for 4.5 ps, cooled it to 1400 K in 9 ps and then to 100 K, and relaxed it. r²SCAN in VASP at 420 eV (PAW, Γ point, dipole correction) then relaxed it for up to 12 steps, towards 0.12 eV/Å. Atoms tagged 0 stayed where the potentials put them, and those tagged 2 moved as one body. A threshold shift is the vacuum step of a blank, which is the same stack with a layer of HfO₂, less this stack's. The learned potential is poor for open 4f shells, so it melted Y in place of Eu, and only the DFT relaxation tells the two apart. There Eu is trivalent, with its 4f electrons held in the core, so their levels are left out of the gap. Our DFT code has no PAW file of Eu, Gd or Yb with 4f in the core, so VASP calculated these cells. The undoped ones are our DFT code's.", "check_against_measurements": "This method missed its check: for six elements, differences between mean shifts were 0.32 V off, where 0.25 was allowed and predicting no change gives 0.44. That supports a large change's direction, and not its size. The other quantities are unchecked. No measured shift was compared for Ba. No measured shift was compared for Eu.", "limits": "There is no silicon channel, gate metal or fixed charge, and the layer was put at the interface by hand. The potentials have no explicit long-range electrostatics. PET-MAD's energies favour large dipoles more than r²SCAN's do, so it probably exaggerates differences between layers. The slab's free faces can set its gap. The melt's height is fixed by an assumed volume for each oxide, which the added thickness mostly repeats.", "note": "This is one small glass. Its step scatters from glass to glass by 0.6 to 1.2 V, depending on the layer, so only the mean of many is a prediction. A state's shares are of its weight inside VASP's PAW spheres, and another division would give other shares.", "zero_of_the_shifts": "The blank only adds HfO₂ to HfO₂, which should shift nothing, yet its vacuum step lies 0.26 ± 0.05 V from that of the stack with no layer, for an unknown cause. So the zero of these shifts is unsure by about that much, and those from the blank were mostly more negative than the measured ones.", "threshold_shift_of_all_cells_V": {"mean": -1.198, "standard_error": 0.086, "cells": 127, "mean_from_the_stack_with_no_layer": -0.934}, "r2SCAN": {"vacuum_step_hafnia_less_silica_eV": -0.832, "slab_gap_eV": 4.032, "highest_filled_state_shares": {"O": 0.96, "Si": 0.0, "Hf": 0.02, "Ba": 0.01, "Eu": 0.01}, "lowest_empty_state_shares": {"O": 0.15, "Si": 0.0, "Hf": 0.85, "Ba": 0.0, "Eu": 0.0}, "threshold_shift_V": -0.812, "largest_force_left_eV_per_angstrom": 0.209, "dopants": {"Ba": {"effective_coordination_number": 5.95, "oxygen_bond_angstrom": 2.718, "share_of_its_oxygens_on_Si": 0.4, "share_of_its_oxygens_on_Hf": 0.6}, "Eu": {"effective_coordination_number": 4.68, "oxygen_bond_angstrom": 2.247, "share_of_its_oxygens_on_Si": 0.6, "share_of_its_oxygens_on_Hf": 0.4}}, "Si_O_Si_bridges": 43, "oxygens_on_one_Si": 10, "O_O_bonds": 0}, "structure_from_the_learned_potentials": {"cell_angstrom": [10.5, 10.5, 30.0], "elements": "O O O O O O Si Si Si O O O Si O Si Si Si Si O O O O O Si O O O Si O O Si O O O Si O O O Si O O Si O O O O O Si Si O Si O O O O O Si O O Si O Si O Si Si Si O O Si O O O O Hf Hf O Hf Hf O O Hf O O O Hf O O O O O O O Hf O Hf O O O O O Hf Hf O O O Hf Hf Hf O Hf O Hf O O O Hf O Hf O O O O O Hf O O O O O Hf O O Hf O Hf O O O Hf O O Hf Hf O O Ba Ba Ba O O O O Eu O Ba Eu Ba O Ba O O", "tags": "11001100000011010001100001110101101101101100000100001011100001010101011112222112122221212122212121222122211211112112121221211112221211111111221211111111111111111", "positions_angstrom": [[0.709, 4.992, 12.469], [3.818, 5.667, 11.066], [2.245, 6.961, 6.167], [9.739, 0.756, 5.38], [10.157, 1.467, 10.983], [6.453, 10.061, 10.606], [4.377, 3.445, 6.948], [8.325, 4.834, 6.729], [2.793, 5.748, 7.095], [3.972, 4.904, 6.316], [1.731, 2.239, 9.018], [9.006, 8.667, 5.708], [4.909, 9.758, 17.41], [7.976, 8.062, 12.111], [6.05, 4.673, 8.956], [7.117, 9.396, 11.958], [5.438, 9.182, 6.785], [8.047, 7.608, 6.505], [8.058, 1.578, 7.151], [2.54, 9.509, 12.166], [3.707, 8.107, 10.323], [2.16, 9.079, 7.918], [0.265, 2.458, 6.957], [9.608, 6.411, 8.74], [4.755, 3.789, 8.509], [6.975, 4.017, 10.083], [4.654, 6.675, 13.518], [8.994, 1.524, 12.193], [3.973, 8.956, 6.109], [8.597, 4.747, 12.112], [6.451, 1.424, 7.029], [5.944, 9.413, 13.083], [1.86, 2.763, 11.701], [10.213, 9.863, 7.587], [10.016, 4.957, 11.333], [10.468, 3.845, 10.245], [1.187, 9.284, 5.51], [5.652, 6.183, 9.443], [1.832, 3.819, 12.968], [9.506, 5.06, 7.841], [9.692, 6.22, 10.358], [4.47, 5.414, 12.54], [5.422, 9.258, 8.428], [1.712, 4.614, 7.567], [3.032, 2.526, 6.835], [6.487, 8.022, 6.378], [5.645, 2.652, 6.317], [4.129, 6.653, 9.8], [9.346, 2.083, 6.291], [3.34, 6.514, 8.408], [2.411, 8.58, 6.382], [6.914, 4.845, 7.576], [8.339, 0.028, 12.279], [8.411, 7.38, 8.114], [1.179, 9.425, 10.054], [7.594, 2.415, 11.959], [0.856, 2.494, 10.442], [0.404, 7.352, 8.511], [8.251, 6.157, 5.792], [1.647, 2.975, 7.589], [6.047, 0.08, 6.225], [2.826, 9.455, 10.595], [5.942, 1.275, 8.562], [7.229, 3.972, 11.669], [10.173, 9.781, 5.966], [5.398, 10.489, 9.463], [8.738, 3.546, 5.807], [3.851, 0.131, 10.033], [0.667, 8.96, 8.531], [5.928, 4.566, 12.454], [9.562, 1.867, 13.623], [4.937, 0.814, 16.9], [1.751, 8.456, 14.872], [2.005, 4.487, 23.087], [9.002, 4.481, 23.093], [0.253, 0.346, 22.796], [0.258, 7.071, 24.189], [6.065, 2.407, 17.633], [4.526, 8.762, 16.197], [7.256, 5.596, 22.809], [8.314, 10.033, 17.124], [7.256, 0.347, 22.802], [5.507, 5.927, 24.62], [0.237, 3.068, 22.605], [3.754, 1.818, 24.188], [1.983, 4.356, 20.945], [2.003, 0.678, 24.606], [3.734, 6.912, 19.732], [5.502, 3.115, 24.573], [6.73, 7.22, 19.941], [2.013, 8.371, 24.552], [3.772, 8.32, 22.6], [0.249, 1.819, 24.188], [5.926, 6.142, 17.44], [3.763, 7.073, 24.188], [6.972, 3.952, 18.776], [9.008, 8.368, 24.566], [9.0, 3.711, 20.788], [2.009, 5.931, 24.612], [1.996, 3.118, 24.555], [5.508, 9.733, 23.084], [1.821, 0.548, 18.715], [9.004, 0.673, 24.613], [3.757, 0.347, 22.794], [5.513, 8.369, 24.563], [7.182, 2.784, 20.48], [5.53, 5.779, 19.265], [5.508, 4.482, 23.096], [1.695, 6.619, 17.402], [3.783, 3.221, 20.425], [0.053, 1.349, 19.227], [7.266, 9.222, 20.082], [5.499, 0.672, 24.611], [4.015, 0.737, 14.198], [1.071, 9.164, 18.467], [7.252, 1.819, 24.195], [3.69, 4.538, 18.863], [9.004, 9.732, 23.086], [5.178, 2.154, 19.481], [9.011, 5.925, 24.617], [3.762, 3.068, 22.607], [5.443, 9.615, 20.959], [3.76, 5.595, 22.804], [0.677, 8.304, 16.519], [5.543, 4.306, 20.978], [7.502, 9.518, 15.507], [6.368, 9.504, 18.154], [8.995, 3.116, 24.571], [7.25, 3.066, 22.61], [2.006, 9.737, 23.08], [2.34, 1.855, 20.192], [0.254, 5.594, 22.803], [3.759, 8.739, 20.43], [1.952, 9.528, 20.875], [0.368, 2.993, 20.325], [9.012, 9.541, 21.064], [9.54, 7.339, 16.138], [7.739, 1.516, 16.9], [1.883, 5.682, 19.139], [5.145, 3.338, 16.174], [0.252, 8.318, 22.603], [7.26, 7.073, 24.195], [0.102, 8.696, 20.203], [7.262, 8.317, 22.605], [2.038, 1.457, 17.036], [0.058, 8.945, 12.797], [8.795, 6.05, 18.316], [6.578, 1.112, 14.358], [8.884, 8.745, 18.742], [10.167, 10.151, 16.412], [1.61, 3.208, 14.436], [0.533, 4.217, 18.742], [3.81, 9.159, 13.966], [3.754, 9.769, 18.642], [3.859, 6.035, 16.057], [3.394, 2.147, 15.521], [7.202, 7.286, 14.547], [7.513, 0.975, 19.886], [10.266, 2.284, 16.064], [0.402, 6.797, 19.996], [3.358, 4.411, 13.204]]}, "structure_after_r2SCAN": {"cell_angstrom": [10.5, 10.5, 30.0], "elements": "O O O O O O Si Si Si O O O Si O Si Si Si Si O O O O O Si O O O Si O O Si O O O Si O O O Si O O Si O O O O O Si Si O Si O O O O O Si O O Si O Si O Si Si Si O O Si O O O O Hf Hf O Hf Hf O O Hf O O O Hf O O O O O O O Hf O Hf O O O O O Hf Hf O O O Hf Hf Hf O Hf O Hf O O O Hf O Hf O O O O O Hf O O O O O Hf O O Hf O Hf O O O Hf O O Hf Hf O O Ba Ba Ba O O O O Eu O Ba Eu Ba O Ba O O", "tags": "11001100000011010001100001110101101101101100000100001011100001010101011112222112122221212122212121222122211211112112121221211112221211111111221211111111111111111", "positions_angstrom": [[0.716, 5.013, 12.399], [3.806, 5.607, 10.996], [2.245, 6.961, 6.167], [9.739, 0.756, 5.38], [10.166, 1.361, 10.848], [6.476, 10.075, 10.572], [4.377, 3.445, 6.948], [8.325, 4.834, 6.729], [2.793, 5.748, 7.095], [3.972, 4.904, 6.316], [1.731, 2.239, 9.018], [9.006, 8.667, 5.708], [4.868, 9.753, 17.237], [7.988, 7.984, 11.934], [6.05, 4.673, 8.956], [7.155, 9.335, 11.874], [5.438, 9.182, 6.785], [8.047, 7.608, 6.505], [8.058, 1.578, 7.151], [2.475, 9.551, 12.112], [3.69, 8.098, 10.34], [2.16, 9.079, 7.918], [0.265, 2.458, 6.957], [9.608, 6.411, 8.74], [4.755, 3.789, 8.509], [7.017, 4.017, 10.036], [4.684, 6.614, 13.381], [9.037, 1.444, 12.083], [3.973, 8.956, 6.109], [8.581, 4.7, 12.102], [6.451, 1.424, 7.029], [5.99, 9.334, 12.997], [1.808, 2.735, 11.683], [10.213, 9.863, 7.587], [9.99, 4.922, 11.308], [10.404, 3.786, 10.235], [1.187, 9.284, 5.51], [5.657, 6.189, 9.437], [1.801, 3.824, 12.911], [9.506, 5.06, 7.841], [9.691, 6.198, 10.347], [4.489, 5.328, 12.452], [5.422, 9.258, 8.428], [1.712, 4.614, 7.567], [3.032, 2.526, 6.835], [6.487, 8.022, 6.378], [5.645, 2.652, 6.317], [4.131, 6.655, 9.793], [9.346, 2.083, 6.291], [3.34, 6.514, 8.408], [2.411, 8.58, 6.382], [6.914, 4.845, 7.576], [8.386, -0.051, 12.229], [8.411, 7.38, 8.114], [1.166, 9.43, 10.03], [7.634, 2.331, 11.817], [0.829, 2.452, 10.413], [0.404, 7.352, 8.511], [8.251, 6.157, 5.792], [1.647, 2.975, 7.589], [6.047, 0.08, 6.225], [2.812, 9.468, 10.566], [5.942, 1.275, 8.562], [7.245, 3.892, 11.619], [10.173, 9.781, 5.966], [5.402, 10.493, 9.458], [8.738, 3.546, 5.807], [3.85, 0.131, 10.007], [0.667, 8.96, 8.531], [5.905, 4.432, 12.374], [9.633, 1.903, 13.46], [5.016, 0.788, 16.708], [1.695, 8.365, 14.676], [1.882, 4.612, 22.696], [8.88, 4.606, 22.702], [0.131, 0.471, 22.404], [0.136, 7.196, 23.797], [6.16, 2.322, 17.431], [4.443, 8.741, 16.063], [7.134, 5.722, 22.417], [8.241, 10.119, 17.013], [7.134, 0.472, 22.411], [5.385, 6.052, 24.228], [0.115, 3.193, 22.213], [3.632, 1.943, 23.797], [1.875, 4.452, 20.591], [1.881, 0.803, 24.214], [3.637, 6.966, 19.388], [5.379, 3.24, 24.181], [6.732, 6.974, 19.665], [1.891, 8.496, 24.16], [3.65, 8.445, 22.208], [0.127, 1.944, 23.796], [5.8, 6.264, 17.031], [3.641, 7.198, 23.796], [6.812, 4.133, 18.416], [8.886, 8.493, 24.174], [8.919, 3.922, 20.43], [1.887, 6.056, 24.22], [1.874, 3.243, 24.163], [5.386, 9.858, 22.692], [1.734, 0.545, 18.515], [8.882, 0.798, 24.222], [3.635, 0.472, 22.402], [5.391, 8.494, 24.172], [7.1, 3.048, 20.117], [5.399, 5.745, 18.799], [5.385, 4.607, 22.704], [1.582, 6.66, 17.143], [3.672, 3.284, 20.074], [-0.041, 1.412, 18.906], [7.146, 8.857, 19.872], [5.377, 0.798, 24.219], [4.053, 0.772, 14.002], [0.945, 9.192, 18.202], [7.13, 1.944, 23.804], [3.572, 4.586, 18.478], [8.882, 9.857, 22.694], [5.072, 2.238, 19.219], [8.889, 6.05, 24.226], [3.64, 3.194, 22.215], [5.372, 9.577, 20.602], [3.638, 5.72, 22.412], [0.564, 8.285, 16.265], [5.391, 4.431, 20.614], [7.362, 9.505, 15.485], [6.277, 9.432, 18.057], [8.873, 3.241, 24.179], [7.128, 3.191, 22.218], [1.884, 9.862, 22.688], [2.198, 1.952, 19.92], [0.132, 5.719, 22.411], [3.636, 8.763, 20.11], [1.846, 9.626, 20.526], [0.275, 3.059, 19.976], [8.841, 9.654, 20.678], [9.533, 7.221, 15.771], [7.781, 1.564, 16.49], [1.803, 5.746, 18.856], [5.248, 3.32, 15.983], [0.13, 8.443, 22.211], [7.138, 7.198, 23.803], [-0.026, 8.727, 19.896], [7.14, 8.442, 22.213], [2.026, 1.373, 16.831], [0.031, 8.734, 12.645], [8.788, 5.96, 17.986], [6.592, 1.119, 14.183], [8.789, 8.626, 18.493], [10.028, 10.096, 16.19], [1.568, 3.309, 14.404], [0.471, 4.26, 18.396], [3.826, 9.149, 13.85], [3.654, 9.848, 18.397], [3.646, 6.012, 15.75], [3.431, 2.21, 15.371], [7.144, 7.265, 14.534], [7.498, 1.502, 19.076], [10.246, 2.311, 15.936], [0.336, 6.848, 19.711], [3.349, 4.366, 13.124]]}, "run_times": ["melt and quench of 2 cells with the learned potential PET-MAD, 64 runs (161 atoms): 1,944 to 5,264 s each on 4 vCPUs (AMD EPYC, Intel Xeon).", "r²SCAN relaxation in VASP, 128 runs (161 atoms): 1,142 to 6,429 s each on 16 vCPUs (AMD EPYC, Intel Xeon).", "HSE06 single point in VASP, 4 runs (161 atoms): 1,401 to 2,580 s each on 16 vCPUs (AMD EPYC)."]}